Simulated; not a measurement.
{"formula": "KNbO3", "space_group": "R3m", "property": "electronic permittivity and Born charges", "method": {"name": "HSE06 perturbation theory, with the ions held, on the structure from r²SCAN", "program": "dft", "known_error": "In our tests of HSE06 on 19 crystals without moments, the electronic permittivity was typically 2% from the measured one, and at worst 35% too low."}, "notes": ["The indices and the reflectance, at normal incidence, hold well below the gap and above the vibrations, and the polarisability is by Clausius and Mossotti's relation. A single permittivity is a mean over directions, and the single index and the reflectance follow from the mean electronic permittivity. The principal indices are listed lowest first, and the birefringence is their spread.", "Tensors have x along a and y in the plane of a and b, and a Born tensor is that of the atom at its site's listed position, with a row for each direction of the field.", "The structure's stability wasn't tested in HSE06.", "The remaining notes are on the crystal's structure and ground state.", "The gap in r²SCAN is typically 20 to 30% too narrow, by our tests."], "values": {"electronic_permittivity": 4.53, "refractive_index": 2.13, "principal_refractive_indices": [2.064, 2.158, 2.158], "birefringence": 0.093, "reflectance_below_the_gap": 0.13, "electronic_polarisability_Å3_per_formula_unit": 8.39, "electronic_permittivity_tensor": [[4.66, 0, 0], [0, 4.66, 0], [0, 0, 4.26]], "born_charges_e": [{"site": "K", "mean": 1.16, "tensor": [[1.17, 0, 0], [0, 1.17, 0], [0, 0, 1.15]]}, {"site": "Nb", "mean": 7.63, "tensor": [[8.02, 0, 0], [0, 8.02, 0], [0, 0, 6.86]]}, {"site": "O", "mean": -2.93, "tensor": [[-3.86, 1.39, 1.78], [1.39, -2.26, -1.03], [1.6, -0.93, -2.67]]}]}, "measured": ["Measured on KNbO3 (Amm2): electronic permittivity 4.5 (single crystal, at 1060 nm, square of refractive index at 1.06 um).", "Measured on KNbO3 (Amm2): electronic permittivity 4.69.", "Measured on KNbO3 (Amm2): refractive index 2.33 (at 633 nm).", "Measured on KNbO3 (Amm2): size of the birefringence 0.1478 (single crystal).", "Measured on KNbO3 (orthorhombic, Amm2): size of the birefringence 0.1323 (single crystal, at 1064 nm)."], "structure": {"cell": {"a": 5.68, "c": 6.985}, "sites": [["K", "3a", 0, 0, 0], ["Nb", "3a", 0, 0, 0.4877], ["O", "9b", 0.1656, 0.8344, 0.3499]], "relaxed_in": "r²SCAN", "starting_structure": "a calculated one from the Materials Project"}, "ground_state": {"method": "r²SCAN", "program": "dft", "energy_above_hull_meV_per_atom": 0, "magnetic_order": "none"}, "run_times": {"this_property": ["HSE06 single point (5 atoms, 54 k-points): 5 s on 16 vCPUs (AMD EPYC).", "HSE06 DFPT permittivity and Born charges with their ground state (5 atoms, 54 k-points, further k-points of its own for the field's response): 13 s on 16 vCPUs (AMD EPYC).", "Together these used 4.8 vCPU-minutes."]}}